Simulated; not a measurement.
{"formula": "CeCoGe2", "space_group": "Cmcm", "property": "electric field gradients and quadrupole couplings", "method": {"name": "r²SCAN", "program": "dft", "known_error": "In our tests on 74 crystals, none a known magnet or with a U, 83 quadrupole couplings lay typically 10% from the measured ones, but small ones can be far off, and in four salts with nearly degenerate d orbitals Fe's Mössbauer splittings were mostly 1.6 to 3 times too large."}, "notes": ["The gradients are for atoms at rest. Vzz is the tensor's principal value of largest size. A coupling is the size of eQVzz/h, for the isotope's tabulated quadrupole moment Q (Stone, IAEA, INDC(NDS)-0833, 2021). A site's number counts its element's sites in the structure's order.", "Spin–orbit coupling is left out, which can move the gradients at and beside Ce. In our tests it moved some heavy elements' by next to nothing, and Bi's in Bi₂Se₃ by over half.", "The gradients are those of the magnetic state, whose order, uneven filling of the orbitals or slight distortion can give a site a gradient or an asymmetry that the structure's symmetry forbids. Where it makes a site's atoms differ, the largest is given. An NQR line leaves out the hyperfine field of that order, which would split it.", "The remaining notes are on the crystal's structure and ground state.", "r²SCAN leaves the 4f electron of trivalent Ce at the Fermi level, which can make an insulator a metal. A partly filled 4f shell has several states in r²SCAN, and a calculation can end in one that is up to 0.1 eV per atom above the lowest.", "r²SCAN can give a metal moments that are too large, or that the real one lacks, and can choose the wrong order."], "caution": "Some of these results are doubtful; see the notes after them.", "values": {"sites": {"Ce": {"Vzz_1e21_V_per_m2": null}, "Co": {"Vzz_1e21_V_per_m2": -2.19, "asymmetry": 0.25, "Vzz_axis": "towards a neighbouring Ge", "isotope": "59Co", "quadrupole_coupling_size_MHz": 22.3, "highest_NQR_line_MHz": 4.74}, "Ge1": {"Vzz_1e21_V_per_m2": 9.16, "asymmetry": 0.13, "isotope": "73Ge", "quadrupole_coupling_size_MHz": 43.4, "highest_NQR_line_MHz": 7.23}, "Ge2": {"Vzz_1e21_V_per_m2": -8.77, "asymmetry": 0.19, "isotope": "73Ge", "quadrupole_coupling_size_MHz": 41.6, "highest_NQR_line_MHz": 6.91}}}, "structure": {"cell": {"a": 4.22, "b": 16.799, "c": 4.18}, "sites": [["Ce", "4c", 0, 0.1103, 0.25], ["Co", "4c", 0, 0.3197, 0.25], ["Ge", "4c", 0, 0.4564, 0.25], ["Ge", "4c", 0, 0.7501, 0.25]], "relaxed_in": "r²SCAN", "starting_structure": "a calculated one from the Materials Project"}, "ground_state": {"method": "r²SCAN", "program": "dft", "energy_above_hull_meV_per_atom": 0, "magnetic_order": "antiferromagnetic"}, "notes_on_the_results": {"notes": ["In 10²¹ V/m², Vzz comes out as −2.41 (asymmetry 0.58) at Ce. That isn't given as a value, since the f shell may be partly filled, and this calculation can't be relied on for which of its orbitals are filled.", "By Löwdin's projections, Co's d orbitals hold 7.96 electrons, and dxy + dx²−y² − (dxz + dyz)/2 − dz² is −0.07, with z along the axis of Vzz. These counts move charge from anions to cations, so they compare only between sites with like neighbours, and to about 0.03 electron. A positive imbalance makes Vzz more positive, but uneven p orbitals, which aren't counted, often outweigh it.", "At Ge1 and Ge2, a coarser mesh of k-points may change the gradient by up to a quarter, or by 0.04 × 10²¹ V/m² where it is small.", "The remaining notes are on the crystal's structure and ground state.", "In its magnetic order, a distortion strains the crystal by up to 0.3% and shifts atoms by up to 0.02 Å, which is averaged out in the structure that is given."]}, "run_times": {"this_property": ["r²SCAN single point with electric field gradients, 2 runs (16 atoms, spin-polarised): 9.2 min (350 k-points) and 20 min (672 k-points) on 16 vCPUs (AMD EPYC).", "r²SCAN single point (16 atoms, 350 k-points, spin-polarised): 9.3 min on 16 vCPUs (AMD EPYC).", "Together these used 10 vCPU-hours."]}}